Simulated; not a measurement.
{"series": "F going under IrAl(110)", "what_changes": "the coverage", "about": "These values are gathered from the members' own records, and the series may have further members that aren't given here. A pair of members is compared in the methods that have both. The methods disagree on it if two put it in opposite orders, each by more than any stated margin, and it's otherwise too close to tell if one is within that margin. Signs are counted likewise. A percentage is null where the mean size is within the margin. Agreement between methods doesn't show that they're right.", "quantities": [{"quantity": "the deep state's energy over that on the face, in eV", "methods_and_checks": ["Plane-wave PAW DFT in VASP 6.6.1, with its usual datasets at 450 eV. rev-vdW-DF2 made the structures, from the proposals of the learned potential PET-MAD. RPBE, BEEF-vdW and r²SCAN+rVV10 are single points on those, with all lengths scaled to each one's own lattice. The face is an ideal one, in a small cell with no other defect, and energies are electronic unless they say otherwise. The shallow zone is the first 2 to 3 Å under the face, and the deep one the next as many. The values are for one atom going under, while any others stay on the face. Our check against measurements, mostly quoted ones, had only lone atoms in pure metals, with no halogen and only two on a lattice site. It added the interstitials' zero-point energies. For the deepest H's energy against the enthalpy of solution in the bulk, in 14 cases (H), rev-vdW-DF2 was off by a mean 0.11 eV (24% of their mean size), and by 21% in the changes between them, which met our mark. The first figure is 42% in RPBE, 52% in BEEF-vdW and 23% in r²SCAN+rVV10. For the face's state against the deepest, beside the enthalpy of segregation, in 15 cases (C, S, Si and H), rev-vdW-DF2 was off by a mean 0.29 eV (23% of their mean size), and by 56% in the changes between them, which missed our mark. The first figure is 25% in RPBE, 25% in BEEF-vdW and 30% in r²SCAN+rVV10. Those on a lattice site were off by 0.70 eV (50%) and 0.75 eV (79%), against measurements that we had marked beforehand as weak. For the barriers against measured ones, most of which are of diffusion in the bulk and were set beside the inner hop's, in 15 cases (C, H, N and O), rev-vdW-DF2 was off by a mean 0.24 eV (18% of their mean size), and by 34% in the changes between them, which missed our mark. The first figure is 17% in RPBE, 19% in BEEF-vdW and 19% in r²SCAN+rVV10."], "members": [{"member": "2.0 on each nm²", "note": "The state on the face has an imaginary mode, of 108i cm⁻¹, so a lower structure may lie near. The shallow state has a whole plane of the film shifted sideways by 0.3 Å, so its energy may depend on the slab's size.", "rev-vdW-DF2": 5.28, "RPBE": 5.55, "BEEF-vdW": 5.52, "r²SCAN+rVV10": 5.59}, {"member": "5.9 on each nm²", "note": "The shallow state has a whole plane of the film shifted sideways by 0.3 Å, so its energy may depend on the slab's size. The deep state has a whole plane of the film shifted sideways by 0.5 Å, so its energy may depend on the slab's size. The deep state isn't the lowest that was found. A structure with one of the film's atoms moved by over 1.5 Å lies 2.74 eV lower, in rev-vdW-DF2 on the structures' mesh, and such structures weren't sought for themselves. The top before the shallow state has a whole plane of the film shifted sideways by 0.3 Å, so its energy may depend on the slab's size.", "rev-vdW-DF2": 5.09, "RPBE": 5.38, "BEEF-vdW": 5.26, "r²SCAN+rVV10": 5.55}, {"member": "9.8 on each nm²", "note": "The layer has rebuilt the face, with one of the film's atoms 1.4 Å off its clean site. The film's sites are counted from that form, and other such forms may be lower. The deep state has a whole plane of the film shifted sideways by 0.5 Å, so its energy may depend on the slab's size. The deep state isn't the lowest that was found. A structure with one of the film's atoms moved by over 1.5 Å lies 2.71 eV lower, in rev-vdW-DF2 on the structures' mesh, and such structures weren't sought for themselves.", "rev-vdW-DF2": 4.77, "RPBE": 4.88, "BEEF-vdW": 4.83, "r²SCAN+rVV10": 5.32}], "agreement": {"margin": 0.05, "all methods": {"on_each_member's_sign": {"agree": 3, "disagree": 0}, "on_each_pair's_order": {"agree": 2, "disagree": 0, "too_close_to_tell": 1}}, "RPBE against rev-vdW-DF2": {"on_each_member's_sign": {"agree": 3, "disagree": 0}, "on_each_pair's_order": {"agree": 3, "disagree": 0}, "mean_difference": 0.223, "mean_absolute_difference_as_percent_of_the_mean_size": 4.4, "mean_absolute_difference_in_changes_between_members_as_percent_of_their_mean_size": 35.3}, "BEEF-vdW against rev-vdW-DF2": {"on_each_member's_sign": {"agree": 3, "disagree": 0}, "on_each_pair's_order": {"agree": 3, "disagree": 0}, "mean_difference": 0.157, "mean_absolute_difference_as_percent_of_the_mean_size": 3.1, "mean_absolute_difference_in_changes_between_members_as_percent_of_their_mean_size": 35.3}, "r²SCAN+rVV10 against rev-vdW-DF2": {"on_each_member's_sign": {"agree": 3, "disagree": 0}, "on_each_pair's_order": {"agree": 2, "disagree": 0, "too_close_to_tell": 1}, "mean_difference": 0.44, "mean_absolute_difference_as_percent_of_the_mean_size": 8.7, "mean_absolute_difference_in_changes_between_members_as_percent_of_their_mean_size": 47.1}}}]}